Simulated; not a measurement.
{"formula": "Ca4Bi2O9", "space_group": "P-3c1", "property": "orbital make-up of the electronic states", "method": {"name": "r²SCAN, with Löwdin's projections of the states", "program": "our DFT code", "known_error": "In our tests on 61 crystals, our DFT code and VASP agreed within 0.05 eV on a centre and 1 point on a share nine times in ten, but another choice of orbitals often changes a share by 10 to 60% of itself, and typically moves a centre by 0.1 eV, or by 0.3 for an early metal's d and 0.7 for a metal's p."}, "notes": ["Our DFT code projects the states on free atoms' orbitals, made orthogonal by Löwdin's method, and our own script averages over energy, so counts and shares are approximate.", "A shell's centre is the mean energy of the middle 80% of its filled states, over all its element's atoms, and its marks are the means around their 10% and 90% points. Its count includes its share of the bonds, so a formally empty shell has one too.", "What a shell has below the lowest energy that is counted, as in the 2s bands of N, O and F, is left out, so its count can be short.", "Energies are from the valence-band top, and states are counted down to −12 eV, or −17 for Bi 6s. A shell may have gaps between its marks, so its centre is a mean and needn't be a level. Weight in a distant band can pull a mark far out, and the centre too.", "The shares of the highest filled and the lowest empty state are means over any states that are degenerate with them. Those within 0.3 eV can differ, since a flatter band nearby can outweigh that state.", "The rest of the states lies in shells that aren't named, such as most elements' outer s, or in no orbital, as between the atoms. Most metals' empty p shells aren't projected on, so their neighbours' counts and shares take in part of that weight.", "The empty d shell of Ca is projected on for the shares, and not for the counts.", "The d shell of Ca is wide enough to take in part of the neighbours' states, so its weight in the filled states can be too high.", "These states are calculated without spin–orbit coupling, which would split Bi 6p.", "The remaining notes are on the crystal's structure and ground state.", "The gap in r²SCAN is typically 20 to 30% too narrow, by our tests."], "structure": {"cell": {"a": 5.753, "c": 15.122}, "sites": [["Ca", "4d", "1/3", "2/3", 0.0227], ["Ca", "4d", "1/3", "2/3", 0.3075], ["Bi", "4c", 0, 0, 0.1451], ["O", "6f", 0.2689, 0, 0.25], ["O", "12g", 0.0387, 0.3432, 0.9125]], "relaxed_in": "r²SCAN", "starting_structure": "a calculated one from the Alexandria database"}, "values": {"filled_shells": {"Bi 6s": {"electrons_per_atom": 1.0, "centre_eV": -8.13, "lower_mark_eV": -9.6, "upper_mark_eV": -7.7}, "Bi 6p": {"electrons_per_atom": 1.1, "centre_eV": -3.28, "lower_mark_eV": -3.7, "upper_mark_eV": -2.5}, "O 2p": {"electrons_per_atom": 5.1, "centre_eV": -1.29, "lower_mark_eV": -3.5, "upper_mark_eV": -0.3}}, "shares_within_0.3_eV_of_the_valence_band_top_percent": {"O 2p": 96, "Ca 3d": 2, "the rest": 2}, "shares_within_0.3_eV_of_the_conduction_band_bottom_percent": {"O 2p": 49, "Bi 6s": 21, "Ca 3d": 1, "the rest": 29}, "shares_of_the_highest_filled_state_percent": {"O 2p": 97, "Ca 3d": 1, "the rest": 1}, "shares_of_the_lowest_empty_state_percent": {"O 2p": 44, "Bi 6s": 20, "the rest": 35}}, "ground_state": {"method": "r²SCAN", "program": "our DFT code", "energy_above_hull_meV_per_atom": 7, "magnetic_order": "none"}, "notes_on_the_results": {"notes": ["The remaining notes are on the crystal's structure and ground state.", "The crystal lies 7 meV per atom above another structure of this formula, one built by analogy with a form of Ca₄Nb₂O₉, in space group P2_1/c."]}, "run_times": {"this_property": ["Our DFT code, r²SCAN single point with density of states, 2 runs (30 atoms, 75 k-points, 484-point k-mesh for the density of states): 21 to 22 s each on 16 vCPUs (AMD EPYC).", "Of these, the runs added for the analysis of the shells (methods run: r²SCAN) used 5.6 vCPU-minutes.", "Of these, the runs added for the analysis of the band edges (methods run: r²SCAN) used 5.9 vCPU-minutes.", "A calculation may also rest on runs that weren't added for it."]}}